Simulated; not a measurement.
{"formula": "Y5Mg13Zn5", "space_group": "Cmcm", "property": "orbital make-up of the electronic states", "method": {"name": "r²SCAN, with Löwdin's projections of the states", "program": "our DFT code", "known_error": "In our tests on 61 crystals, our DFT code and VASP agreed within 0.05 eV on a centre and 1 point on a share nine times in ten, but another choice of orbitals often changes a share by 10 to 60% of itself, and typically moves a centre by 0.1 eV, or by 0.3 for an early metal's d and 0.7 for a metal's p."}, "notes": ["Our DFT code projects the states on free atoms' orbitals, made orthogonal by Löwdin's method, and our own script averages over energy, so counts and shares are approximate.", "A shell's centre is the mean energy of the middle 80% of its filled states, over all its element's atoms, and its marks are the means around their 10% and 90% points. Its count includes its share of the bonds, so a formally empty shell has one too.", "In our tests against measurement (in arXiv:1505.05245 and arXiv:2007.11150), r²SCAN put the d states of Zn and Cd 1.6 to 3.2 eV too high.", "Energies are from the Fermi level, and states are counted down to −17 eV. A shell may have gaps between its marks, so its centre is a mean and needn't be a level. Weight in a distant band can pull a mark far out, and the centre too.", "Densities of states are of both spins, and are converged to about 5%, except beside narrow peaks and in dips. Those at the Fermi level are averaged over about 0.1 eV, so beside a steep edge they take in its tail.", "The d shell of Y is wide enough to take in part of the neighbours' states, so its weight in the filled states and at the Fermi level can be too high."], "caution": "Some of these results are doubtful; see the notes after them.", "values": {"filled_shells": {"Y 4d": {"electrons_per_atom": 2.7, "centre_eV": -1.39, "lower_mark_eV": -4.1, "upper_mark_eV": -0.2}, "Zn 3d": {"electrons_per_atom": 10.0, "centre_eV": -7.27, "lower_mark_eV": -7.4, "upper_mark_eV": -7.2}}, "states_at_the_fermi_level_per_eV_per_atom": 0.47, "mean_states_per_eV_per_atom_in_ranges_from_the_fermi_level": {"−1.5 to 0 eV": 0.56, "−0.3 to 0 eV": 0.54, "0 to 0.3 eV": 0.46, "0 to 1.5 eV": 0.5}, "shares_at_the_fermi_level_percent": {"Y 4d": 53, "the rest": 47}, "states_at_the_fermi_level_per_eV_per_atom_of_its_element": {"Y 4d": 1.14, "Zn 3d": 0.008}}, "structure": {"cell": {"a": 4.506, "b": 18.219, "c": 25.213}, "sites": [["Y", "4c", 0, 0.436, 0.25], ["Y", "8f", 0, 0.3232, 0.6433], ["Y", "8f", 0, 0.4806, 0.1049], ["Mg", "4a", 0, 0, 0], ["Mg", "4c", 0, 0.1928, 0.25], ["Mg", "4c", 0, 0.7968, 0.25], ["Mg", "8f", 0, 0.0499, 0.1896], ["Mg", "8f", 0, 0.1518, 0.5669], ["Mg", "8f", 0, 0.2353, 0.0442], ["Mg", "8f", 0, 0.3117, 0.1556], ["Mg", "8f", 0, 0.3843, 0.5184], ["Zn", "4c", 0, 0.5988, 0.25], ["Zn", "8f", 0, 0.1005, 0.6691], ["Zn", "8f", 0, 0.0961, 0.0863]], "relaxed_in": "r²SCAN", "starting_structure": "a guess, made by putting other elements into another crystal's structure, and relaxing or resizing it with learned potentials"}, "ground_state": {"method": "r²SCAN", "program": "our DFT code", "energy_above_hull_meV_per_atom": 0, "magnetic_order": "none"}, "notes_on_the_results": {"notes": ["Within 1.5 eV of the Fermi level the density of states, per eV and atom and averaged over about 0.1 eV, is highest (0.70) at −0.70 eV. Within 1.5 eV of the Fermi level it is lowest (0.42) at the lower end of that range.", "The rest of the states lies in shells that aren't named, such as most elements' outer s, or in no orbital, as between the atoms. At the Fermi level it is so large that the named shells are a poor description. Most metals' empty p shells aren't projected on, so their neighbours' counts and shares take in part of that weight."]}, "run_times": {"this_property": ["Our DFT code, r²SCAN single point with density of states (46 atoms, 192 k-points, 675-point k-mesh for the density of states): 5.1 min on 16 vCPUs (AMD EPYC)."]}}